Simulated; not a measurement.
{"formula": "Ti2AlN", "space_group": "P6_3/mmc", "property": "relaxed structure and ground state", "method": {"name": "vdW-DF-cx", "program": "VASP 6.6.1", "in_general": "The crystal is relaxed with density functional theory in VASP, a plane-wave PAW code, using vdW-DF-cx, a nonlocal van der Waals functional, with spin. DFT starts from a learned potential's guess (PET-MAD or PET-OMat) where that lies near the starting structure, and from the starting structure too where the guess goes far. A few collinear magnetic orders are tried wherever a moment survives, and the relaxation keeps the starting symmetry unless such an order lowers it. All this is at 0 K, for perfectly ordered crystals, without zero-point energy, spin–orbit coupling or a Hubbard U. VASP gives the energies, forces and stresses, and our own optimiser moves the atoms and the cell, with the stress corrected for the finite cutoff."}, "values": {"volume_Å3_per_atom": 12.95, "density_g_per_cm3": 4.38, "formation_energy_eV_per_atom": -1.296, "band_gap_eV": 0.0, "magnetic_order": "none"}, "structure": {"cell": {"a": 2.969, "c": 13.567}, "sites": [["Ti", "4f", "1/3", "2/3", 0.5853], ["Al", "2c", "1/3", "2/3", 0.25], ["N", "2a", 0, 0, 0]], "relaxed_in": "vdW-DF-cx", "starting_structure": "a calculated one from the Materials Project", "before_relaxation": {"space_group": "P6_3/mmc", "cell": {"a": 2.98, "c": 13.624}, "sites": [["Ti", "4f", "1/3", "2/3", 0.5858], ["Al", "2c", "1/3", "2/3", 0.25], ["N", "2a", 0, 0, 0]]}}, "notes_on_the_results": {"notes": ["Relaxed Ti₂AlN: space group P6_3/mmc, 8 atoms in the primitive cell, 12.95 Å³ per atom, 4.38 g/cm³", "Neighbours: Ti has 3 N at 2.07 Å, 3 Al at 2.82 Å and 9 Ti (3 at 2.88 and 6 at 2.97 Å). Al has 6 Ti at 2.82 Å and 6 Al at 2.97 Å [anticuboctahedron]. N has 6 Ti at 2.07 Å [NTi₆ octahedron].", "Formation energy: −1.296 eV per atom, from ω-Ti (space group P6/mmm; vdW-DF-cx puts this form 14 meV per atom lower than hcp Ti), fcc Al (space group Fm-3m) and N₂ molecules.", "Magnetism: no moments. No lower state came from starting with parallel spins.", "Band gap (vdW-DF-cx): none, so it is a metal. The density of states at the Fermi level, averaged over about 0.1 eV, is 0.48 per eV per atom."]}, "run_times": {"this_calculation": ["VASP, vdW-DF-cx single point, 4 runs (8 atoms): from 31 s (363 k-points, light settings) to 60 s (363 k-points, spin-polarised, light settings) on 16 vCPUs, summing to 3.1 min.", "The learned potential PET-OMat, finite-difference Hessian to precondition DFT's relaxation, 2 runs (8 atoms): 8 to 9 s each on 4 vCPUs (AMD EPYC).", "VASP, vdW-DF-cx relaxation, 2 runs (8 atoms, 3 steps): 1.8 min (300 k-points) and 2.0 min (507 k-points) on 16 vCPUs.", "VASP, vdW-DF-cx single point with band energies (8 atoms, 507 k-points, bands at 108 k-points): 77 s on 16 vCPUs (AMD EPYC).", "Together these used 2.2 vCPU-hours."]}}